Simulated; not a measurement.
{"material": "amorphous Al₅₀Nb₅₀ oxide", "nominal_atomic_percent": {"Al": 16.67, "Nb": 16.67, "O": 66.67}, "how_its_cells_were_made": "The learned potential PET-MAD-S 1.6 cooled 6 melts of about 102 atoms (starting temperature 3200 to 3800 K) at 71 to 83 K/ps, with its pressure corrected to DFT's, to 45% of their starting temperature, and then to 300 K in a few ps. VASP, in r²SCAN+rVV10 without spin, then relaxed each glass's atoms and volume at 0 K. Springs kept the hot anions from pairing. So fast a quench leaves more disorder than a real glass has, and the composition may really crystallise or unmix.", "cell": "Number 4 of 6. One cell's values scatter about the glass's.", "atoms_in_the_cell": {"Al": 17, "Nb": 17, "O": 68}, "structure": {"method": "A learned potential's quench, last relaxed in r²SCAN+rVV10 by our DFT code.", "cubic_cell_side_angstrom": 11.11, "positions_angstrom": {"Al": [[4.72, 6.07, 8.3], [7.79, 7.43, 8.58], [10.2, 9.1, 4.24], [8.28, 1.45, 10.14], [2.29, 0.11, 5.42], [6.66, 10.01, 10.32], [5.48, 6.8, 3.11], [0.33, 8.9, 6.86], [1.04, 5.67, 4.87], [9.33, 9.53, 9.15], [1.47, 5.77, 7.58], [4.8, 1.62, 1.96], [4.64, 1.73, 6.53], [3.02, 10.96, 8.4], [8.01, 2.12, 2.18], [9.75, 6.46, 5.81], [10.72, 1.87, 0.85]], "Nb": [[4.04, 5.8, 0.09], [0.5, 9.62, 1.14], [5.12, 1.94, 9.78], [9.8, 6.39, 10.66], [6.83, 5.95, 6.16], [10.77, 0.92, 8.46], [1.98, 7.96, 9.55], [8.28, 4.06, 9.0], [4.0, 4.55, 5.25], [1.59, 3.46, 10.27], [4.44, 9.22, 1.37], [1.56, 2.65, 3.08], [7.12, 2.46, 4.72], [8.92, 5.47, 3.04], [2.37, 8.78, 3.76], [7.95, 8.48, 1.67], [10.14, 1.41, 4.76]], "O": [[10.77, 1.47, 6.71], [5.15, 6.05, 1.46], [8.03, 5.9, 9.5], [6.22, 4.09, 5.04], [10.68, 2.23, 3.05], [6.04, 8.48, 2.24], [10.03, 10.73, 4.85], [8.08, 7.31, 0.28], [8.4, 6.96, 6.95], [3.91, 7.93, 2.99], [6.04, 6.96, 4.87], [2.45, 9.36, 1.72], [8.79, 2.61, 5.56], [7.56, 9.2, 9.02], [0.55, 6.83, 10.45], [5.09, 5.22, 9.79], [1.41, 9.76, 5.83], [4.95, 5.22, 6.79], [7.61, 10.05, 0.72], [8.91, 1.89, 0.7], [3.02, 6.41, 8.6], [7.4, 6.45, 2.7], [6.15, 7.02, 7.89], [1.45, 0.56, 8.59], [10.05, 8.71, 0.92], [4.31, 5.4, 3.7], [7.11, 3.02, 10.01], [0.12, 0.27, 1.32], [9.99, 4.61, 10.03], [10.55, 6.01, 4.04], [5.08, 2.55, 8.0], [3.28, 7.55, 11.03], [4.75, 10.98, 1.7], [5.23, 9.14, 10.79], [1.86, 7.25, 4.64], [9.57, 7.82, 9.25], [8.85, 8.61, 3.31], [8.3, 3.72, 2.87], [6.3, 2.06, 2.79], [6.15, 1.29, 5.73], [3.24, 2.07, 2.63], [2.44, 5.25, 6.13], [3.82, 2.7, 5.32], [0.96, 2.97, 1.23], [4.98, 2.48, 0.46], [0.96, 7.56, 7.86], [1.24, 1.34, 4.6], [4.27, 0.31, 9.51], [0.17, 2.05, 10.22], [1.13, 9.43, 10.48], [8.43, 1.2, 3.62], [3.42, 0.47, 6.77], [2.89, 9.24, 8.56], [1.69, 4.27, 3.9], [3.07, 2.59, 9.82], [10.48, 10.04, 7.89], [3.25, 10.37, 4.22], [0.05, 5.58, 6.43], [6.72, 0.62, 9.96], [2.54, 4.73, 0.33], [9.84, 5.78, 1.41], [8.4, 5.56, 5.03], [10.35, 8.15, 5.69], [7.55, 4.36, 7.38], [9.19, 2.27, 8.77], [9.44, 0.04, 9.83], [1.28, 4.43, 8.74], [0.49, 9.12, 3.15]]}}, "density": {"method": "The volume that VASP's r²SCAN+rVV10 gave after the learned potential's quench.", "known_error": "It was 4% from the measured density (root mean square) in 45 oxide glasses and dense films.", "g_per_cm3": 3.79}, "thermal_conductivity": {"method": "Calculated by the harmonic theory of Allen and Feldman, in r²SCAN+rVV10 without spin, by our plane-wave PAW DFT code. That relaxed the cell's atoms again at its volume, to 0.003 eV/Å, and found its force constants by perturbation theory, at 500 eV and Γ. They were interpolated to 4×4×4 wavevectors, with the long-ranged forces of the Born charges. A mode's diffusivity sums its couplings to the others by the heat flux, and we gave that sum's delta function a Gaussian's standard deviation of 1.2 meV, which is four spacings of the lower half of the modes. The modes have Bose–Einstein statistics, and the structure is frozen at every temperature. Anharmonicity, the long free paths of sound waves, any electrons' heat and a film's interfaces are left out.", "known_error": "It usually reads low, and it failed its check on films. For about 55 bulk oxide glasses at room temperature, it gave a median 0.8 of the measured value, and 0.65 to 1.1 for eight in ten. About a quarter of those were measured as diffusivities, which we multiplied by our own heat capacities. For 19 oxide and nitride films the median was 0.8 too, but that range was 0.5 to 1.6, and it predicted the changes between one laboratory's films no better than assuming none. In–Zn and In–Ga–Zn oxides read 0.45 to 0.75, and no oxide of Hf or Zr could be checked. Other temperatures are nearly unchecked, and the cold values can be much lower still, as Si₃N₄'s was at 100 K.", "cautions": ["Some of these results are doubtful; see the notes after them."], "at_300_k_w_per_m_k": 0.915, "along_x_y_and_z_at_300_k_w_per_m_k": [0.981, 0.826, 0.937], "by_temperature_w_per_m_k": {"100 K": 0.448, "150 K": 0.626, "200 K": 0.753, "250 K": 0.846, "300 K": 0.915, "400 K": 1.01, "500 K": 1.06, "600 K": 1.09}, "notes_on_the_results": {"cautions": ["In this cell, some interpolated modes away from Γ are imaginary, and are left out."]}}, "dielectric_response": {"method": "Perturbation theory in r²SCAN+rVV10 by our DFT code, on a shifted 2×2×2 mesh, with the ions' part from the harmonic modes at Γ. One soft mode can dominate that part in a cell.", "known_error": "These weren't themselves checked against measurements. In 356 oxide cells both constants were a median 2% above those of a method in VASP, whose static constant erred by about 25% against measured oxides. That one was 1.6 to 1.8 times too high for five of nine films with much La or Zr, and only 0.4 to 0.6 of the four highest measured constants, those of Nb₂O₅, SrTa₂O₆, LaLuO₃ and a bismuth borate.", "electronic_dielectric_constant": 3.58, "static_dielectric_constant": 11.9, "mean_born_charges_e": {"Al": 3.16, "Nb": 5.24, "O": -2.1}}, "run_times": ["r²SCAN+rVV10 relaxation, perturbation theory with a field and Allen–Feldman sums in our DFT code (102 atoms): 472 s on 16 vCPUs (AMD EPYC)."]}